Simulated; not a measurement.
{"formula": "Ac3Mg2VO9", "space_group": "P-3m1", "property": "Bader charges", "method": {"name": "r²SCAN, with Bader's analysis of the density", "program": "our DFT code", "known_error": "In our tests on over 100 crystals, our DFT code's and VASP's mean charges of an element differed by 0.01 e in the median, and by about 0.3 e at most, in perchlorates, where our DFT code's match a calculation with all the electrons."}, "notes": ["Sites are numbered by element in the order of the structure's list, and are given only where an element's atoms differ by 0.05 e or more.", "A Bader charge is not an oxidation state: in a salt it's usually smaller, and in an alloy it also counts how the atoms share the space.", "Our own script averages the atoms' charges, and gives any maximum of the density on a bond between two like atoms of a non-metal or metalloid to those atoms.", "The values leave out spin–orbit coupling.", "The remaining notes are on the crystal's structure and ground state.", "The gap in r²SCAN is typically 20 to 30% too narrow, by our tests."], "structure": {"cell": {"a": 5.604, "c": 6.84}, "sites": [["Mg", "2d", "1/3", "2/3", 0.1686], ["Ac", "1a", 0, 0, 0], ["Ac", "2d", "1/3", "2/3", 0.6934], ["V", "1b", 0, 0, 0.5], ["O", "3e", 0.5, 0, 0], ["O", "6i", 0.1581, 0.8419, 0.3427]], "relaxed_in": "r²SCAN", "starting_structure": "a calculated one from the Alexandria database"}, "values": {"mean_charges_e": {"Mg": 1.75, "Ac": 2.28, "V": 2.37, "O": -1.41}, "charges_of_unlike_sites_e": {"O1": -1.55, "O2": -1.34}, "mean_basin_volumes_Å3": {"Mg": 4.2, "Ac": 20.0, "V": 6.0, "O": 12.4}}, "ground_state": {"method": "r²SCAN", "program": "our DFT code", "energy_above_hull_meV_per_atom": 11, "magnetic_order": "none"}, "run_times": {"this_property": ["Our DFT code, r²SCAN single point with Bader charges (15 atoms, 288 k-points): 28 s on 4 vCPUs (Intel Xeon)."]}}